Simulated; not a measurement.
{"formula": "MgBe2Se3", "space_group": "Cc", "property": "lattice thermal conductivity", "of": {"temperature_K": 300}, "method": {"name": "the phonons' Boltzmann equation with three-phonon, four-phonon and isotope scattering, and wave-like tunnelling between branches, on forces from r²SCAN", "program": "The DFT code, phono3py 4.13 and FourPhonon 1.3, with our own scripts for the force constants", "known_error": "In our test of r²SCAN near 300 K on 44 crystals that are bonded in three dimensions, it lay typically 13% above single crystals' measured values and 50% above polycrystals', and one in ten was off by a factor of 2."}, "notes": ["Mg and Be are ordered here on sites with like surroundings, over which a real sample may mix them at random. The conductivity is the ordered model's. Scattering by disorder is left out, so the disordered alloy's may be several times lower, above all where it mixes unlike masses.", "The conductivity is a mean over directions, for the perfect lattice as it is at 0 K, whether or not that survives to this temperature.", "The force constants were fitted to the forces in 142 randomly displaced supercells, with Born charges found by perturbation theory with r²SCAN.", "The strongest bonds set the cubic forces' share, which says little of a loosely held atom.", "The carriers' medians are weighted by the heat that each mode carries, and that of the free path needn't be the product of the other two. These medians follow whichever modes still carry the heat, so more scattering can raise them.", "Branches are counted from the lowest at each wavevector.", "The phonons' mesh has 810 wavevectors, and a listed mode's share of the heat is that of all its equivalent wavevectors together. The modes nearest Γ also stand for the longer waves that the mesh misses, so their shares, and those of the lowest frequencies, depend on the mesh.", "Tunnelling between branches is in the conductivity, and is left out of the shares of the heat and of the medians.", "The grains' walls are taken to scatter every phonon. The values by axis within one grain have the bulk crystal's tunnelling.", "An element's sites are numbered in the order in which the structure lists them.", "Wavevectors q are in the reciprocal axes of the conventional cell.", "The remaining notes are on the crystal's structure and ground state.", "The gap in r²SCAN is typically 20 to 30% too narrow, by our tests."], "values": {"conductivity_W_per_m_K": 19, "conductivity_by_axis_W_per_m_K": {"a": 20, "b": 19, "c": 19}, "isotopically_pure_conductivity_W_per_m_K": 22, "conductivity_in_100_nm_grains_W_per_m_K": 8.8, "conductivity_by_axis_within_one_100_nm_grain_W_per_m_K": {"a": 9.0, "b": 8.3, "c": 9.0}, "frequency_below_which_heat_is_carried_in_100_nm_grains_cm-1": {"50%": 84, "90%": 159}, "percent_of_heat_by_the_lowest_three_branches_in_100_nm_grains": 50, "lattice_thermal_diffusivity_mm2_per_s": 11, "isochoric_heat_capacity_MJ_per_m3_K": 1.76, "heat_carriers": {"median_free_path_nm": 150, "median_speed_km_per_s": 2.7, "median_lifetime_ps": 50, "percent_of_heat_capacity_that_carries_half_the_heat": 1.3}, "frequency_below_which_heat_is_carried_cm-1": {"50%": 57, "90%": 145}, "percent_of_heat_by_frequency_cm-1": {"0 to 20": 5, "20 to 40": 23, "40 to 60": 26, "60 to 80": 18, "80 to 100": 7, "100 to 120": 4, "120 to 140": 6, "140 to 160": 8, "over 160": 5}, "percent_of_heat_by_branch": {"1": 28, "2": 23, "3": 21, "4": 3, "5": 2, "6": 1, "7 to 36": 21}, "modes_that_carry_the_most_heat": [{"branch": 3, "at": "q = (0, 1/5, 0)", "equivalent_wavevectors": 2, "frequency_cm-1": 32, "speed_km_per_s": 5.5, "lifetime_ps": 160, "percent_of_heat": 1.9}, {"branch": 3, "at": "q = (0, 1/5, 1/9)", "equivalent_wavevectors": 4, "frequency_cm-1": 44, "speed_km_per_s": 5.3, "lifetime_ps": 97, "percent_of_heat": 1.9}, {"branch": 3, "at": "q = (1/9, 1/5, 0)", "equivalent_wavevectors": 4, "frequency_cm-1": 45, "speed_km_per_s": 5.3, "lifetime_ps": 93, "percent_of_heat": 1.8}, {"branch": 1, "at": "q = (1/9, 1/5, 0)", "equivalent_wavevectors": 4, "frequency_cm-1": 24, "speed_km_per_s": 3.3, "lifetime_ps": 200, "percent_of_heat": 1.5}, {"branch": 3, "at": "q = (1/9, 0, 0)", "equivalent_wavevectors": 2, "frequency_cm-1": 35, "speed_km_per_s": 5.8, "lifetime_ps": 110, "percent_of_heat": 1.4}, {"branch": 3, "at": "q = (1/9, 0, −1/9)", "equivalent_wavevectors": 2, "frequency_cm-1": 34, "speed_km_per_s": 4.8, "lifetime_ps": 140, "percent_of_heat": 1.3}, {"branch": 3, "at": "q = (1/9, 1/5, −1/9)", "equivalent_wavevectors": 4, "frequency_cm-1": 51, "speed_km_per_s": 5.5, "lifetime_ps": 61, "percent_of_heat": 1.3}, {"branch": 2, "at": "q = (0, 0, 1/9)", "equivalent_wavevectors": 2, "frequency_cm-1": 18, "speed_km_per_s": 3.0, "lifetime_ps": 360, "percent_of_heat": 1.3}], "heat_capacity_weighted_anharmonic_linewidth_percent_of_frequency": 0.6, "cubic_forces_at_classical_thermal_displacements_percent_of_harmonic": 18, "four_phonon_percent_of_heat_carrying_phonons_scattering": 6, "tunnelling_percent_of_conductivity": 1}, "structure": {"cell": {"a": 6.624, "b": 11.589, "c": 6.565, "beta": 108.44}, "sites": [["Mg", "4a", 0, 0.0877, 0], ["Be", "4a", 0.0024, 0.4167, 0.9946], ["Be", "4a", 0.4961, 0.2431, 0.9937], ["Se", "4a", 0.3549, 0.3986, 0.0964], ["Se", "4a", 0.3594, 0.2315, 0.6274], ["Se", "4a", 0.4054, 0.0803, 0.1305]], "relaxed_in": "r²SCAN", "starting_structure": "a calculated one from the Alexandria database"}, "ground_state": {"method": "r²SCAN", "program": "dft", "energy_above_hull_meV_per_atom": 51, "magnetic_order": "none"}, "notes_on_the_results": {"notes": ["The conductivity would be 7% higher without four-phonon scattering, and 1% lower in the relaxation-time approximation.", "Our own correction for the longest sound waves, which phono3py's mesh samples poorly, gives 11% of the conductivity.", "By the fitted force constants, the lowest optical mode at Γ is 81 cm⁻¹, moving the atoms mostly along a, with 82% of its kinetic energy on Se (38% on Se3 and 27% on Se1) and 15% on Mg; and the lowest mode of the waves that double the cell, at q = (0, 0, 1/2), is 58 cm⁻¹, moving the atoms mostly along a, with 83% of its kinetic energy on Se (32% on Se1 and 26% on Se2) and 12% on Mg.", "A separate calculation of its harmonic spectrum, by frozen waves, found no imaginary mode at its own wavevectors."]}, "run_times": {"this_property": ["Drawing of randomly displaced supercells: 2 s on 4 vCPUs (AMD EPYC).", "r²SCAN single point, 132 runs: from 9 s (60 atoms, 4 k-points) to 41 s (60 atoms, 2×2×2 k-mesh) on 16 vCPUs (AMD EPYC), summing to 33 min.", "r²SCAN single point, 14 runs (36 atoms): from 19 s (2×2×2 k-mesh) to 29 s (9 k-points) on 4 vCPUs (AMD EPYC), summing to 6.0 min.", "r²SCAN DFPT permittivity and Born charges with their ground state (12 atoms, 36 k-points, further k-points of its own for the field's response): 27 s on 16 vCPUs (AMD EPYC).", "phono3py and FourPhonon, phonon Boltzmann transport with three-phonon scattering and randomly sampled four-phonon processes, after a fit of force constants to given forces (12 atoms, 810 three-phonon q-points): 8.5 min on 16 vCPUs (Intel Xeon).", "Together these used 11 vCPU-hours."]}}